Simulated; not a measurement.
{"formula": "Li4Cu3Cr3Sb2O16", "space_group": "Cm", "property": "electric field gradients and quadrupole couplings", "method": {"name": "r²SCAN+U (U = 3 eV on Cu and 1 eV on Cr)", "program": "dft", "known_error": "In our tests on 74 crystals, none a known magnet or with a U, 83 quadrupole couplings lay typically 10% from the measured ones, but small ones can be far off, and in four salts with nearly degenerate d orbitals Fe's Mössbauer splittings were mostly 1.6 to 3 times too large."}, "notes": ["The gradients are for atoms at rest. Vzz is the tensor's principal value of largest size. A coupling is the size of eQVzz/h, for the isotope's tabulated quadrupole moment Q (Stone, IAEA, INDC(NDS)-0833, 2021). A site's number counts its element's sites in the structure's order.", "Spin–orbit coupling is left out, which can move the gradients at and beside Sb. In our tests it moved some heavy elements' by next to nothing, and Bi's in Bi₂Se₃ by over half.", "The gradients are those of the magnetic state, whose order, uneven filling of the orbitals or slight distortion can give a site a gradient or an asymmetry that the structure's symmetry forbids. Where it makes a site's atoms differ, the largest is given. An NQR line leaves out the hyperfine field of that order, which would split it.", "The remaining notes are on the crystal's structure and ground state.", "r²SCAN+U can choose the wrong magnetic order, or give one to a crystal that really has none."], "caution": "Some of these results are doubtful; see the notes after them.", "values": {"sites": {"Li1": {"Vzz_1e21_V_per_m2": -0.09, "asymmetry": 0.34, "isotope": "7Li", "quadrupole_coupling_size_MHz": 0.083, "highest_NQR_line_MHz": 0.042}, "Li2": {"Vzz_1e21_V_per_m2": -0.11, "asymmetry": 0.62, "isotope": "7Li", "quadrupole_coupling_size_MHz": 0.104, "highest_NQR_line_MHz": 0.055}, "Li3": {"Vzz_1e21_V_per_m2": 0.03}, "Li4": {"Vzz_1e21_V_per_m2": 0.03}, "Cu1": {"Vzz_1e21_V_per_m2": 4.24, "asymmetry": 0.27, "Vzz_axis": "at 20° to its shortest bond (to O)", "isotope": "63Cu", "quadrupole_coupling_size_MHz": 22.5, "highest_NQR_line_MHz": 11.4}, "Cu2": {"Vzz_1e21_V_per_m2": 6.38, "asymmetry": 0.32, "Vzz_axis": "towards a neighbouring O", "isotope": "63Cu", "quadrupole_coupling_size_MHz": 33.9, "highest_NQR_line_MHz": 17.2}, "Cr1": {"Vzz_1e21_V_per_m2": -5.91, "asymmetry": 0.03, "isotope": "53Cr", "quadrupole_coupling_size_MHz": 21.4, "highest_NQR_line_MHz": 10.7}, "Cr2": {"Vzz_1e21_V_per_m2": -4.62, "asymmetry": 0.07, "isotope": "53Cr", "quadrupole_coupling_size_MHz": 16.8, "highest_NQR_line_MHz": 8.39}, "Sb1": {"Vzz_1e21_V_per_m2": -2.71, "asymmetry": 0.46, "isotope": "121Sb", "quadrupole_coupling_size_MHz": 35.6, "highest_NQR_line_MHz": 10.3}, "Sb2": {"Vzz_1e21_V_per_m2": -2.8, "asymmetry": 0.28, "isotope": "121Sb", "quadrupole_coupling_size_MHz": 36.7, "highest_NQR_line_MHz": 10.8}, "O1": {"Vzz_1e21_V_per_m2": 9.53, "asymmetry": 0.91, "isotope": "17O", "quadrupole_coupling_size_MHz": 5.9, "highest_NQR_line_MHz": 1.58}, "O2": {"Vzz_1e21_V_per_m2": 3.68, "asymmetry": 0.61, "isotope": "17O", "quadrupole_coupling_size_MHz": 2.28, "highest_NQR_line_MHz": 0.644}, "O3": {"Vzz_1e21_V_per_m2": 5.17, "asymmetry": 0.68, "isotope": "17O", "quadrupole_coupling_size_MHz": 3.2, "highest_NQR_line_MHz": 0.893}, "O4": {"Vzz_1e21_V_per_m2": -4.41, "asymmetry": 0.87, "isotope": "17O", "quadrupole_coupling_size_MHz": 2.73, "highest_NQR_line_MHz": 0.738}, "O5": {"Vzz_1e21_V_per_m2": -4.13, "asymmetry": 0.11, "isotope": "17O", "quadrupole_coupling_size_MHz": 2.55, "highest_NQR_line_MHz": 0.764}, "O6": {"Vzz_1e21_V_per_m2": 9.08, "asymmetry": 0.68, "isotope": "17O", "quadrupole_coupling_size_MHz": 5.62, "highest_NQR_line_MHz": 1.57}, "O7": {"Vzz_1e21_V_per_m2": -3.95, "asymmetry": 1.0, "isotope": "17O", "quadrupole_coupling_size_MHz": 2.44, "highest_NQR_line_MHz": 0.647}, "O8": {"Vzz_1e21_V_per_m2": -4.93, "asymmetry": 0.56, "isotope": "17O", "quadrupole_coupling_size_MHz": 3.05, "highest_NQR_line_MHz": 0.868}, "O9": {"Vzz_1e21_V_per_m2": 9.33, "asymmetry": 0.71, "isotope": "17O", "quadrupole_coupling_size_MHz": 5.77, "highest_NQR_line_MHz": 1.6}, "O10": {"Vzz_1e21_V_per_m2": -5.15, "asymmetry": 0.85, "isotope": "17O", "quadrupole_coupling_size_MHz": 3.19, "highest_NQR_line_MHz": 0.864}, "O11": {"Vzz_1e21_V_per_m2": -4.89, "asymmetry": 0.86, "isotope": "17O", "quadrupole_coupling_size_MHz": 3.03, "highest_NQR_line_MHz": 0.819}, "O12": {"Vzz_1e21_V_per_m2": 9.31, "asymmetry": 0.78, "isotope": "17O", "quadrupole_coupling_size_MHz": 5.76, "highest_NQR_line_MHz": 1.58}}}, "structure": {"cell": {"a": 10.1, "b": 5.864, "c": 9.493, "beta": 90.35}, "sites": [["Li", "2a", 0, 0, 0], ["Li", "2a", -0.0017, 0, 0.5015], ["Li", "2a", 0.3269, 0, 0.5898], ["Li", "2a", 0.6615, 0, 0.089], ["Cu", "2a", 0.1649, 0, 0.2788], ["Cu", "4b", 0.0806, 0.2544, 0.7787], ["Cr", "2a", 0.8254, 0, 0.7777], ["Cr", "4b", 0.4095, 0.2457, 0.2775], ["Sb", "2a", 0.3299, 0, 0.0029], ["Sb", "2a", 0.6598, 0, 0.5044], ["O", "2a", 0.162, 0, 0.8995], ["O", "2a", 0.3317, 0, 0.3828], ["O", "2a", 0.4783, 0, 0.1513], ["O", "2a", 0.5121, 0, 0.6477], ["O", "2a", 0.6665, 0, 0.8826], ["O", "2a", 0.8285, 0, 0.3959], ["O", "2a", 0.993, 0, 0.1878], ["O", "2a", 0.9928, 0, 0.6878], ["O", "4b", 0.0741, 0.2504, 0.3995], ["O", "4b", 0.2393, 0.2799, 0.6489], ["O", "4b", 0.2587, 0.2267, 0.1483], ["O", "4b", 0.4122, 0.2547, 0.8984]], "relaxed_in": "r²SCAN+U (U = 3 eV on Cu and 1 eV on Cr)", "starting_structure": "a calculated one from the Alexandria database"}, "ground_state": {"method": "r²SCAN+U", "program": "dft", "energy_above_hull_meV_per_atom": 60, "magnetic_order": "ferrimagnetic", "kind_of_order_is_decided_in_this_method": false}, "notes_on_the_results": {"notes": ["By Löwdin's projections, Cu1's d orbitals hold 9.17 electrons, and dxy + dx²−y² − (dxz + dyz)/2 − dz² is +0.20, with z along the axis of Vzz; Cu2's d orbitals hold 9.10 electrons, and dxy + dx²−y² − (dxz + dyz)/2 − dz² is +0.07, with z along the axis of Vzz. These counts move charge from anions to cations, so they compare only between sites with like neighbours, and to about 0.03 electron. A positive imbalance makes Vzz more positive, but uneven p orbitals, which aren't counted, often outweigh it.", "At Li1, Li2, Li3, Li4, Cr1, Cr2, Sb1, Sb2, O1, O2, O3, O4, O5, O6, O7, O8, O9, O10, O11 and O12, a coarser mesh of k-points may change the gradient by up to a quarter, or by 0.04 × 10²¹ V/m² where it is small.", "At Li3 the asymmetry comes out as 0.29, and 7Li's coupling and highest NQR line as 0.026 and 0.013 MHz. Only Vzz is given as a value, and it shows only that the gradient is near zero, since in a metal so small a one may be mostly the k-mesh's noise.", "At Li4 the asymmetry comes out as 0.89, and 7Li's coupling and highest NQR line as 0.026 and 0.014 MHz. Only Vzz is given as a value, and it shows only that the gradient is near zero, since in a metal so small a one may be mostly the k-mesh's noise.", "Where the asymmetry is near 1, Vzz's sign and axis say little.", "The remaining notes are on the crystal's structure and ground state.", "The magnetic order is undecided, since the lowest states are too close to rank with confidence.", "The electrons with a U may settle in several states, and this is the lowest that a search found in this cell.", "The crystal comes out as a metal with its U, which suits insulators: a U favours moments, and an order of charges or orbitals that would open a gap can be missed."]}, "run_times": {"this_property": ["r²SCAN+U single point with electric field gradients, 2 runs (28 atoms, spin-polarised): 2.9 min (180 k-points) and 7.0 min (360 k-points) on 16 vCPUs (Intel Xeon).", "r²SCAN+U single point (28 atoms, 336 k-points, spin-polarised): 6.7 min on 16 vCPUs (Intel Xeon).", "Together these used 4.4 vCPU-hours."]}}